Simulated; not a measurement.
{"formula": "CsReH2Br8", "space_group": "C2/m", "property": "orbital make-up of the electronic states", "method": {"name": "r²SCAN+rVV10, with Löwdin's projections of the states", "program": "our DFT code", "known_error": "In our tests on 61 crystals, our DFT code and VASP agreed within 0.05 eV on a centre and 1 point on a share nine times in ten, but another choice of orbitals often changes a share by 10 to 60% of itself, and typically moves a centre by 0.1 eV, or by 0.3 for an early metal's d and 0.7 for a metal's p."}, "notes": ["Our DFT code projects the states on free atoms' orbitals, made orthogonal by Löwdin's method, and our own script averages over energy, so counts and shares are approximate.", "A shell's centre is the mean energy of the middle 80% of its filled states, over all its element's atoms, and its marks are the means around their 10% and 90% points. Its count includes its share of the bonds, so a formally empty shell has one too.", "Energies are from the Fermi level, and states are counted down to −12 eV, or −17 for Cs 5p and Br 4p. A shell may have gaps between its marks, so its centre is a mean and needn't be a level. Weight in a distant band can pull a mark far out, and the centre too.", "Densities of states are of both spins, and are converged to about 5%, except beside narrow peaks and in dips. Those at the Fermi level are averaged over about 0.1 eV, so beside a steep edge they take in its tail.", "The empty d shell of Cs isn't projected on, though those of Ca, Sr and Ba are. So the other atoms' figures take in part of that weight, and can read up to about a fifth higher than they would beside one of those three.", "The rest of the states lies in shells that aren't named, such as most elements' outer s, or in no orbital, as between the atoms. Most metals' empty p shells aren't projected on, so their neighbours' counts and shares take in part of that weight.", "These states are calculated without spin–orbit coupling, which would split Br 4p, Cs 5p and Re 5d.", "The remaining notes are on the crystal's structure and ground state.", "Without a U, r²SCAN+rVV10 can turn an insulating oxide or halide with moments into a metal.", "The magnetic orders were compared without spin–orbit coupling, which is strong on Re, and can change which is lowest.", "r²SCAN+rVV10 can give a metal moments that are too large, or that the real one lacks, and can choose the wrong order."], "caution": "The crystal's structure or ground state is in some doubt; see the notes after the results.", "values": {"filled_shells": {"Cs 5p": {"electrons_per_atom": 6.0, "centre_eV": -7.38, "lower_mark_eV": -7.4, "upper_mark_eV": -7.2}, "Re 5d": {"electrons_per_atom": 5.1, "centre_eV": -3.35, "lower_mark_eV": -4.5, "upper_mark_eV": -0.3}, "H 1s": {"electrons_per_atom": 0.6, "centre_eV": -5.73, "lower_mark_eV": -5.8, "upper_mark_eV": -5.2}, "Br 4p": {"electrons_per_atom": 5.3, "centre_eV": -2.34, "lower_mark_eV": -4.9, "upper_mark_eV": -0.9}}, "states_at_the_fermi_level_per_eV_per_atom": 0.27, "mean_states_per_eV_per_atom_in_ranges_from_the_fermi_level": {"−1.5 to 0 eV": 0.8, "−0.3 to 0 eV": 0.41, "0 to 0.3 eV": 0.22, "0 to 1.5 eV": 0.18}, "shares_at_the_fermi_level_percent": {"Br 4p": 56, "Re 5d": 43, "the rest": 1}, "states_at_the_fermi_level_per_eV_per_atom_of_its_element": {"Re 5d": 1.4, "H 1s": 0.002, "Br 4p": 0.23}}, "structure": {"cell": {"a": 11.009, "b": 7.053, "c": 9.507, "beta": 105.22}, "sites": [["Cs", "2a", 0, 0, 0], ["Re", "2c", 0, 0, 0.5], ["H", "4i", 0.2876, 0, 0.7645], ["Br", "4i", 0.2294, 0, 0.5182], ["Br", "4i", 0.3253, 0, 0.9242], ["Br", "8j", 0.0328, 0.2517, 0.688]], "relaxed_in": "r²SCAN+rVV10", "starting_structure": "a calculated one from the Alexandria database"}, "ground_state": {"method": "r²SCAN+rVV10", "program": "our DFT code", "energy_above_hull_meV_per_atom": 36, "magnetic_order": "ferromagnetic", "kind_of_order_is_decided_in_this_method": false}, "notes_on_the_results": {"notes": ["Within 1.5 eV of the Fermi level the density of states, per eV and atom and averaged over about 0.1 eV, is highest (1.48) at −0.95 eV. It stays above half of that from −2.53 to −0.73 eV, which reaches beyond those 1.5 eV. Unaveraged, it is under 0.002, as in a gap or a very light band, from about +0.58 to +1.03 eV.", "The remaining notes are on the crystal's structure and ground state.", "The magnetic order is undecided, since the lowest states are too close to rank with confidence.", "The ground state's Fermi level lies about 0.5 eV below a gap of about 0.5 eV, with 1 hole between them for every 12 atoms.", "Spin–orbit coupling takes the ground state's density of states at the Fermi level from 0.27 to 0.21 per eV per atom."]}, "run_times": {"this_property": ["Our DFT code, r²SCAN+rVV10 single point with density of states (12 atoms, 144 k-points, 847-point k-mesh for the density of states, spin-polarised): 88 s on 16 vCPUs (Intel Xeon)."]}}